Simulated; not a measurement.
{"formula": "La2BiAs", "space_group": "P6_3/mmc", "property": "optical response and colour of a metal", "method": {"name": "r²SCAN+rVV10", "program": "dft", "known_error": "In our tests on 21 metals, its reflectance near 633 nm missed the measured one by 4 percentage points in the median, but by 19 to 28 in copper, TiN and AuAl₂, and in an earlier test by 38 in VN."}, "notes": ["The spectrum is that of independent particles, without local fields or spin–orbit coupling. The free electrons' damping isn't calculated, but taken as 0.1 eV. The transitions between bands are smeared by 0.1 eV, and their lifetimes, which would smooth peaks and dips, are left out.", "A reflectance is a flat surface's at normal incidence, and the colour is that of its mirror reflection in daylight. They and ε are means over polarisations. The film is free-standing and has that mean ε, and the sunlight is AM1.5G. The sphere is far smaller than the wavelength, and a value for a range is a mean over photon energy. The dip is the lowest clear local minimum from 390 to 750 nm, and its place is only rough.", "r²SCAN+rVV10 misplaces the f levels of La, so the transitions from or to them are unreliable."], "caution": "Some of these results are doubtful; see the notes after them.", "structure": {"cell": {"a": 4.492, "c": 15.217}, "sites": [["La", "4f", "1/3", "2/3", 0.6132], ["Bi", "2c", "1/3", "2/3", 0.25], ["As", "2a", 0, 0, 0]], "relaxed_in": "r²SCAN+rVV10", "starting_structure": "a calculated one from the Alexandria database"}, "values": {"unscreened_plasma_energy_of_free_electrons_eV": null, "polarisation_of_plasmon_and_onset": "none, as they are those of the mean ε", "lowest_plasmon_eV": null, "interband_onset_eV": null, "reflectance_percent": {"450 nm": 37, "550 nm": 38, "633 nm": 35, "650 nm": 35}, "permittivity_at_633_nm": {"ε1": 9.2, "ε2": 9.0}, "dip_in_reflectance": {"wavelength_nm": 410, "reflectance_percent": 35}, "interband_ε2": {"0.5 eV": 9.2, "0.75 eV": 9.2, "1 eV": 8.0, "1.25 eV": 8.4, "1.5 eV": 9.4, "2 eV": 8.7, "3 eV": 9.3, "5 eV": 8.8}, "colour_CIELAB": {"L*": 68, "a*": -5, "b*": 1, "C*": 5}, "sunlight_absorbed_by_an_opaque_piece_percent": 63, "daylight_through_a_10_nm_film_percent": 38, "width_of_hyperbolic_range_eV": 0.0, "absorption_of_a_small_sphere_in_water_um2_per_um3": {"400 to 700 nm": 11, "700 to 1350 nm": 4.5}, "mean_interband_ε2_from_800_to_2500_nm": 8.8}, "ground_state": {"method": "r²SCAN+rVV10", "program": "dft", "energy_above_hull_meV_per_atom": 86, "magnetic_order": "none"}, "notes_on_the_results": {"notes": ["In this method it is a semimetal, whose few free carriers depend on how the Fermi level is smeared. Their plasma energy comes out about 1.2 eV (1.3 across c and 1.0 along c), which is too rough to count as a value, and the plasmon gets none either.", "Up to 8 eV, the mean ε₂ of the transitions between bands has local peaks of 10 at 0.6 eV, 10 at 1.7 eV, 13 at 2.5 eV and 12 at 3.9 eV. It is already over 1 at 0.3 eV, the lowest energy that is looked at, so no onset is given.", "At 633 nm, by axis, ε is 9.4 + 6.2i across c and 8.9 + 15i along c. Depending on the polarisation, it reflects 31% across c and 43% along c, a contrast of 12 points.", "The absorption of a small sphere of it in water has no strong, clear peak between 0.5 and 5 eV, but rises to 49 μm² per μm³ by 5 eV. The sphere's plasmon needs ε₁ near −3.5 and a small ε₂.", "From 4.72 eV to 5.24 eV, ε₁ is negative for one polarisation and positive for another, and that is the widest of several such stretches. But to count as hyperbolic it has to be larger in size than ε₂ in both, and no such range is 0.05 eV wide. Within that stretch it comes nearest at 5.14 eV, where ε is 0.59 + 8.8i across c and −0.54 + 8.3i along c.", "The remaining notes are on the crystal's structure and ground state.", "Another structure of this formula, one from Alexandria in space group R-3m, lies 63 meV per atom below the crystal.", "Spin–orbit coupling takes the ground state's density of states at the Fermi level from 0.12 to 0.20 per eV per atom."]}, "run_times": {"this_property": ["r²SCAN+rVV10 single point with independent-particle optics (8 atoms, 300 k-points, 173 bands, k·p interpolation between the k-points): 95 s on 4 vCPUs (Intel Xeon)."]}}